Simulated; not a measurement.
{"formula": "CuMnTiS4", "space_group": "Imma", "property": "relaxed structure and formation energy", "method": {"name": "r²SCAN", "program": "dft", "known_error": "On magnetic metals in our tests, it missed measured formation enthalpies by 0.08 eV per atom and volumes by 2% on average. Its competing phases and elements may have used any of our builds. Put on one zero, their energies agreed within 0.13 meV per atom in nine of ten, but about one magnetic run in fifty ended in another state."}, "notes": ["A learned potential took the relaxation's first steps, and DFT finished it. No distortion of lower symmetry was looked for, except any that an order of spins or orbitals brings, so the crystal may be unstable against one.", "The hull is built from a list of measured and predicted phases of these elements, in the same method. Most of those were relaxed by a learned potential and then loosely by DFT, which in a few left the potential's cell as it was.", "In our tests the cohesive energies of 22 transition metals missed by 0.4 eV per atom on average, and a compound carries its elements' errors in proportion.", "The states at the Fermi level are averaged over about 0.1 eV.", "A label such as S1 counts that element's sites, in the structure's order.", "Our list of phases has no other structure of this formula, so none was compared.", "Without a U, r²SCAN can turn an insulating sulfide or selenide with moments into a metal, as r²SCAN did GaV₄S₈ in our tests, though most such metals had no gap in HSE06 either.", "r²SCAN can give a metal moments that are too large, or that the real one lacks, and can choose the wrong order."], "structure": {"cell": {"a": 7.018, "b": 7.142, "c": 9.919}, "sites": [["Cu", "4e", 0, 0.25, 0.6255], ["Mn", "4a", 0, 0, 0], ["Ti", "4c", 0.25, 0.25, 0.25], ["S", "8h", 0, 0.0115, 0.245], ["S", "8i", 0.2388, 0.25, 0.0064]], "relaxed_in": "r²SCAN", "before_relaxation": {"source": "a calculated one, made by putting other elements into a structure from the Materials Project or the Crystallography Open Database and relaxing it with the learned potential PET-OMat", "space_group": "Imma", "cell": {"a": 6.934, "b": 7.113, "c": 9.906}, "sites": [["Cu", "4e", 0, 0.25, 0.6258], ["Mn", "4a", 0, 0, 0], ["Ti", "4c", 0.25, 0.25, 0.25], ["S", "8h", 0, 0.0085, 0.2416], ["S", "8i", 0.2316, 0.25, 0.0035]]}}, "values": {"formation_energy_eV_per_atom": -1.079, "energy_above_hull_meV_per_atom": 3, "cohesive_energy_eV_per_atom": 4.45, "band_gap_eV": 0.0, "states_at_fermi_level_per_eV_per_atom": 0.27, "unenhanced_sommerfeld_coefficient_mJ_per_K2_per_mol_of_atoms": 0.63, "density_g_per_cm3": 3.94, "volume_Å3_per_atom": 17.76, "magnetic_order": "ferromagnetic", "kind_of_order_is_decided_in_this_method": true, "net_moment_μB_per_formula_unit": 4.0, "dimensions_of_bonding": 3, "is_polar": false, "nearest_neighbours_Å": {"Cu–S": 2.25, "Ti–S": 2.42, "Mn–S": 2.43}, "neighbours": {"Cu": "4 S (2 at 2.25 and 2 at 2.27 Å) [CuS₄ tetrahedron]", "Mn": "6 S (2 at 2.43 and 4 at 2.45 Å) [MnS₆ octahedron, angles 86 to 94°]", "Ti": "6 S (2 at 2.42 and 4 at 2.45 Å) [TiS₆ octahedron]", "S1": "1 Cu at 2.27 Å, 1 Mn at 2.43 Å and 2 Ti at 2.45 Å", "S2": "1 Cu at 2.25 Å, 1 Ti at 2.42 Å and 2 Mn at 2.45 Å"}, "shortest_distances_of_other_pairs_Å": {"Ti–Ti": 3.51, "Mn–Ti": 3.52, "Mn–Mn": 3.57}, "lowest_mixture_of_other_formulas": [{"formula": "Cu2MnTi3S8", "space_group": "R-3m", "share_of_atoms": 0.667, "formation_energy_eV_per_atom": -1.228, "structure_is_from": "the Materials Project"}, {"formula": "CuMn2S4", "space_group": "Fd-3m", "share_of_atoms": 0.333, "formation_energy_eV_per_atom": -0.788, "structure_is_by_analogy": true}], "energy_above_that_mixture_meV_per_atom": 3}, "notes_on_the_results": {"notes": ["Through its 4 S, Cu shares corners with 6 Mn and 6 Ti. Through its 6 S, Mn shares edges with 2 Mn and 4 Ti, and corners with 6 Cu. Through its 6 S, Ti shares edges with 4 Mn and 2 Ti, and corners with 6 Cu.", "The formation energy is relative to fcc Cu, antiferromagnetic δ-Mn (lower in r²SCAN than its usual form), ω-Ti (lower in r²SCAN than its usual form) and orthorhombic S₈.", "It has no gap, as the valence and conduction bands overlap, by at least 0.35 eV."]}, "run_times": {"relaxation_and_ground_state": ["The learned potential PET-OMat, first guess at the structure, which DFT may not use (14 atoms): 7 s on 4 vCPUs (AMD EPYC).", "r²SCAN single point, 2 runs (14 atoms, spin-polarised): 27 s (48 k-points) and 87 s (7×7×7 k-mesh) on 4 vCPUs (Intel Xeon Platinum 8259CL).", "r²SCAN relaxation (14 atoms, 192 k-points, spin-polarised, 6 steps): 26 s on 16 vCPUs (Intel Xeon).", "r²SCAN single point, 7 runs (spin-polarised): from 11 s (14 atoms, 192 k-points, light settings) to 2.1 min (56 atoms, 64 k-points, light settings) on 16 vCPUs, summing to 3.4 min.", "r²SCAN single point, 8 runs (spin-polarised, light settings): from 28 s (14 atoms, 256 k-points) to 4.5 min (56 atoms, 48 k-points) on 4 vCPUs, summing to 17 min.", "r²SCAN relaxation (14 atoms, 180 k-points, spin-polarised, 10 steps): 6 s on one H100 GPU.", "r²SCAN single point with band energies, 3 runs (14 atoms, 7×7×7 k-mesh, spin-polarised): from 38 s (bands at 25 k-points) to 99 s (bands at 176 k-points) on 4 vCPUs, summing to 3.0 min.", "Together these used 2.5 vCPU-hours and 6 s of an H100."]}}